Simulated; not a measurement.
{"step": "AlH2(CH3)* → AlH2* + CH3*", "face": "RuAl(100)", "about": "Part of a network of reactions for the thermal atomic layer deposition of RuAl on itself. The slab was cut from the crystal at rev-vdW-DF2's lattice (a = 2.993 Å), and is 8.8 Å thick, with its lowest 57% of atoms held and Al outermost. In rev-vdW-DF2 it had the lowest surface energy of 8 endings of 5 low-index faces that aren't polar, each in its smallest cell, at chemical potentials midway between those of the film's equilibria with its two neighbouring solids. In rev-vdW-DF2's tests of this slab with Cl, CO and an adatom, a finer k-mesh than the energies' moved an energy of adsorption by up to 0.02 eV (0.9%), a wider cell (where the site was the same) by 0.02 eV (0.9%), and more held layers by 0.02 eV (1.2%), where the percentages are of those energies' mean size.", "method": "Plane-wave PAW DFT in our DFT code. rev-vdW-DF2 made the structures and vibrations, from starts that learned potentials proposed, and r²SCAN+rVV10, optB88-vdW and RPBE are single points on those structures. optB88-vdW is close kin to rev-vdW-DF2, so their agreement shows little, and RPBE has no dispersion, so it binds large fragments too weakly. A star marks what is adsorbed. Each fragment is alone in its cell on a clean face, where a film that grows is crowded and rough. Energies are electronic, with no zero-point energy unless they say so. The slab is Al48Ru36, with its lowest 48 atoms held, in a cell of 1.07 nm² by 25 Å, with a dipole correction. Its k-mesh is 2×2 shifted for structures and 3×3 for energies, which are extrapolated from a Gaussian smearing of 0.2 eV. Each energy had a search for lower electronic states. rev-vdW-DF2's also tested for a magnet, and the other methods have spin only where it found one. Wavenumbers are with the slab held still, so by the reduced mass the stretch of a bond to one of its atoms is too low, by up to about half where that atom is much the lighter. Reactants and products are each at their lowest found, and apart, from runs that aren't among those timed here. Free molecules and solids were relaxed in rev-vdW-DF2 too, in cells and meshes of their own, and each method has one cutoff for them and the slab. Atoms count as bonded within 1.22 times the sum of their covalent radii plus 0.1 Å, and hollows of different stacking aren't told apart.", "search": "The learned potential PET-MAD began 18 scans and 40 guesses with the bonds half made, and refined the lowest, which it also tried at 24 other places. Another learned potential climbed from 32 copies of the lowest tops. DFT tried 2 of the lowest paths, and a lower one may exist. Moves between sites and conformers are taken to be faster than the step. One calculator jumped between all these structures, which is the likely cause of any warning on its trajectory's energy.", "known_errors": ["Against 15 barriers of small molecules on Ru, Rh, Ir and NiAl, derived from measurements (three are those of functionals that match molecular beams, one of them RPBE), the mean absolute error was 0.41 eV (46% of the mean size) in rev-vdW-DF2, 0.50 (55%) in r²SCAN+rVV10, 0.35 (39%) in optB88-vdW and 0.16 (18%) in RPBE. On average rev-vdW-DF2 put the 7 from the gas 0.56 eV (77%) too low, the 5 splittings on the surface 0.29 eV (31%) too low and the 3 recombinations 0.28 eV (22%) too high. In rev-vdW-DF2, 29 differences between them of over 0.2 eV (0.87 on average) were 58% off, and 86% had the right sign. So rev-vdW-DF2 missed our pass mark (0.2 eV and 25%, with differences under 50% off and 85% right in sign). RPBE met it. Trends between faces are barely tested. No measured case had a halogen, a precursor or a large ligand, or was on Mo or a silicide.", "In all 26 whole reactions that were checked against tabulated enthalpies (of metal halides, carbonyls and RuO₄), all four methods put the way from the gaseous precursor to the film too far uphill, by a mean 1.6 to 1.9 eV a molecule (47% to 57% of the mean size). Their spread doesn't show this error, and how it's shared among the steps is unknown.", "A random 162 steps were searched again on PET-MAD alone, about three times as hard and from another seed. In rev-vdW-DF2 its top was over 0.1 eV lower (about 14% of a typical barrier) in 24, and that much higher in 11. Only 10 of the lower ones were converged saddles that lead to the products, and those were at most 0.5 eV lower.", "As a test of the program alone, VASP made r²SCAN+rVV10 single points on the same structures for 1099 steps of smaller fragments without spin. Its barriers differed from our DFT code's by a mean 0.004 eV (0.6% of their mean size), and by at most 0.03."], "outcome": "The top is a saddle that was converged on DFT's forces, with a negative curvature along its mode. DFT relaxations from its two sides gave the structures before and after it. Those could stop at 0.05 eV/Å, so either may be a shelf and no true minimum.", "top_above_the_reactants_eV": {"rev-vdW-DF2": 1.18, "r²SCAN+rVV10": 1.44, "optB88-vdW": 1.2, "RPBE": 1.25, "range": "0.26 eV, 21% of their mean size (0.26 eV without RPBE)"}, "top_above_the_free_molecule_eV": {"rev-vdW-DF2": -1.23, "r²SCAN+rVV10": -1.22, "optB88-vdW": -1.2, "RPBE": -0.67, "range": "0.56 eV, 52% of their mean size (0.03 eV without RPBE)", "signs": "agree"}, "reaction_energy_eV": {"rev-vdW-DF2": 0.46, "r²SCAN+rVV10": 0.77, "optB88-vdW": 0.43, "RPBE": 0.42, "range": "0.35 eV, 67% of their mean size (0.34 eV without RPBE)", "signs": "agree"}, "rates": {"about": "By transition-state theory, at kT/h over the highest in free energy of the top and the two sides, with no tunnelling, diffusion or count of equivalent paths. Where two fragments meet, a constant is per site, and is to be multiplied by both coverages. The adsorbate's atoms vibrate harmonically on a rigid slab, with imaginary modes and those under 50 cm⁻¹ raised to that, which understates the entropy of what is loosely bound.", "°C": [200, 300, 400], "forward": {"rev-vdW-DF2_zero_point_change_to_the_top_eV": -0.07, "rev-vdW-DF2_prefactor_over_the_top_at_300_°C_per_s": "2.3e+12", "log10_rate_constant_per_s": {"rev-vdW-DF2": [0.5, 2.6, 4.1], "r²SCAN+rVV10": [-2.3, 0.3, 2.2], "optB88-vdW": [0.4, 2.5, 4.0], "RPBE": [-0.2, 2.0, 3.6], "range": [2.8, 2.3, 1.9], "range_without_RPBE": [2.8, 2.3, 1.9]}}, "backward": {"rev-vdW-DF2_zero_point_change_to_the_top_eV": -0.03, "rev-vdW-DF2_prefactor_over_the_top_at_300_°C_per_s": "1.1e+12", "log10_rate_constant_per_s": {"rev-vdW-DF2": [4.7, 6.0, 6.9], "r²SCAN+rVV10": [5.2, 6.4, 7.3], "optB88-vdW": [4.2, 5.6, 6.6], "RPBE": [3.5, 5.0, 6.1], "range": [1.7, 1.4, 1.2], "range_without_RPBE": [1.0, 0.8, 0.7]}}, "from_the_gas": {"about": "Of an ideal gas that is trapped at every collision, and then either leaves or takes this step, on 15 sites a nm².", "collisions_per_site_and_s_at_10_Pa": [12000.0, 11000.0, 10000.0], "log10_chance_per_collision": {"rev-vdW-DF2": [0.0, 0.0, 0.0], "r²SCAN+rVV10": [0.0, 0.0, 0.0], "optB88-vdW": [0.0, 0.0, 0.0], "RPBE": [0.0, -0.2, -0.6], "range": [0.0, 0.2, 0.6], "range_without_RPBE": [0.0, 0.0, 0.0]}}}, "in_rev-vdW-DF2": {"apart": {"AlH2(CH3)*": "Al to 4 Al and 1 Ru; H to 1 Al (×2)", "AlH2*": "Al to 4 Al and 1 Ru; H to 1 Al (×2)", "CH3*": "C to 1 Al"}, "along_the_path": {"before": {"eV_against_the_top_on_the_structures_mesh": -1.23, "parting_Al1–C2_Å": 1.98, "bonded": "Al to 4 Al and 1 Ru; H to 1 Al (×2)"}, "top": {"eV_against_the_top_on_the_structures_mesh": 0.0, "parting_Al1–C2_Å": 3.65, "bonded": "Al to 4 Al and 1 Ru; C to 2 Al; H to 1 Al (×2)"}, "after": {"eV_against_the_top_on_the_structures_mesh": -0.69, "parting_Al1–C2_Å": 4.8, "bonded": "Al to 4 Al and 1 Ru; C to 1 Al; H to 1 Al (×2)"}}, "at_the_top": {"bonds_to_the_slab_Å": {"Al1–Al(s)": [2.64, 2.71, 2.72, 2.9], "Al1–Ru(s)": [2.84], "C2–Al(s)": [2.22, 2.33], "H6–Al(s)": [1.77], "H7–Al(s)": [1.79]}, "own_bonds_Å": {"C2–H3": 1.1, "C2–H4": 1.12, "C2–H5": 1.1, "Al1–H6": 1.75, "Al1–H7": 1.77}, "bader_charge_e": -1.63, "bader_charges_e": {"Al1": 0.9, "C2": -0.81, "H3": 0.0, "H4": -0.03, "H5": 0.01, "H6": -0.86, "H7": -0.85}, "work_function_eV": {"clean": 3.36, "with_it": 3.88}, "d_band_centre_of_the_bonded_atoms_when_clean_eV": -1.24, "largest_move_of_a_slab_atom_Å": 0.27, "wavenumbers_cm-1": "184i 135 156 167 196 234 333 391 563 599 676 1082 1159 1178 1218 1270 1346 1384 2796 2928 3006", "structure_Å": "Al1 0.00 0.00 1.74; C2 -0.39 -3.62 1.98; H3 0.61 -3.49 2.43; H4 -0.60 -4.69 2.24; H5 -1.12 -3.01 2.53; H6 -0.27 1.73 1.84; H7 1.74 0.25 1.90; Ru(s) 0.08 -0.15 -1.09; Al(s) 0.36 -2.39 0.14; Al(s) -0.35 2.04 0.10; Al(s) 2.19 0.31 0.17; Al(s) -2.06 -0.60 0.09; Al(s) -1.10 -4.57 0.10"}}, "notes": ["No barrier was sought between the gas and its adsorbed state."], "run_times": ["a search for a fragment's poses with the learned potential PET-MAD (91 atoms): 202 s on 16 vCPUs (AMD EPYC).", "a search for a step's saddles with the learned potential PET-MAD (91 atoms): 1,562 s on 16 vCPUs (AMD EPYC).", "rev-vdW-DF2 search for a saddle and its ends in our DFT code, with the learned potential PET-MAD choosing the steps (91 atoms): 875 s on 16 vCPUs (AMD EPYC).", "rev-vdW-DF2 relaxation of a slab in our DFT code (84 atoms): 28 s on 16 vCPUs (AMD EPYC).", "rev-vdW-DF2 single point on a slab in our DFT code, with a search for lower electronic states, 3 runs (84 to 91 atoms): 19 to 297 s each on 16 vCPUs (AMD EPYC).", "r²SCAN+rVV10 single point on a slab in our DFT code, with a search for lower electronic states, 2 runs (84 to 91 atoms): 89 to 157 s each on 16 vCPUs (AMD EPYC).", "optB88-vdW single point on a slab in our DFT code, with a search for lower electronic states, 2 runs (84 to 91 atoms): 42 to 58 s each on 16 vCPUs (AMD EPYC).", "RPBE single point on a slab in our DFT code, with a search for lower electronic states, 2 runs (84 to 91 atoms): 21 to 54 s each on 16 vCPUs (AMD EPYC).", "searches for saddles and their ends with a learned potential, and not DFT (91 atoms): 37 s on one shared H100.", "rev-vdW-DF2 force constants of an adsorbate by finite differences in our DFT code, 2 runs (91 atoms): 319 to 392 s each on 16 vCPUs (AMD EPYC)."]}